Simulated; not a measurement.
{"formula": "NiS6F2", "space_group": "C2/m", "property": "dielectric response", "method": {"name": "r²SCAN perturbation theory for the field, and r²SCAN+rVV10 finite displacements for the vibrations, at 0 K", "program": "dft", "known_error": "In our tests against measurements, in r²SCAN, electronic permittivities over 5, in transition metals' compounds, were typically 16% too high (12 crystals), and static ones under 20 in those compounds were 13% off (10, mostly measured at room temperature)."}, "notes": ["In our tests on crystals that have gaps under 1.5 eV and no Pb or Bi, the electronic permittivity was up to 40% off.", "The indices and the reflectance, at normal incidence, hold well below the gap and above the vibrations, and the polarisability is by Clausius and Mossotti's relation. A single permittivity is a mean over directions, and the single index and the reflectance follow from the mean electronic permittivity. The principal indices are listed lowest first, and the birefringence is their spread.", "Tensors have x along a and y in the plane of a and b, and a Born tensor is that of the atom at its site's listed position, with a row for each direction of the field. An element's sites are numbered in the structure's order.", "The listed frequencies are harmonic, at Γ and transverse, with each degenerate set given once. Stability away from Γ wasn't calculated.", "The remaining notes are on the crystal's structure and ground state.", "The gap in r²SCAN+rVV10 is typically 20 to 30% too narrow, by our tests."], "caution": "Some of these results are doubtful; see the notes after them.", "values": {"static_permittivity": 6.32, "electronic_permittivity": 5.37, "ionic_permittivity": 0.95, "refractive_index": 2.32, "principal_refractive_indices": [1.994, 2.155, 2.735], "birefringence": 0.741, "reflectance_below_the_gap": 0.158, "electronic_polarisability_Å3_per_formula_unit": 23.7, "static_permittivity_tensor": [[7.75, 0, 1.42], [0, 6.02, 0], [1.42, 0, 5.19]], "electronic_permittivity_tensor": [[6.74, 0, 1.43], [0, 4.64, 0], [1.43, 0, 4.72]], "born_charges_e": [{"site": "Ni", "mean": 0.78, "tensor": [[0.44, 0, 0.35], [0, 1.57, 0], [0.37, 0, 0.33]]}, {"site": "S1", "mean": 0.18, "tensor": [[-0.13, 0, -0.23], [0, 0.48, 0], [-0.31, 0, 0.19]]}, {"site": "S2", "mean": 0.31, "tensor": [[0.43, 0.32, 0.11], [0.27, 0.37, -0.04], [0.17, -0.02, 0.11]]}, {"site": "F", "mean": -1.18, "tensor": [[-0.96, 0, -0.16], [0, -2.01, 0], [-0.22, 0, -0.58]]}], "infrared_active_frequencies_cm-1": [92, 161, 189, 192, 217, 242, 283, 339, 355, 415, 510, 627], "permittivity_that_each_adds": [0.15, 0.3, 0.18, 0.06, 0.06, 0.0, 0.08, 0.02, 0.0, 0.0, 0.0, 0.1], "other_optical_frequencies_cm-1": [61, 98, 122, 132, 188, 200, 239, 322, 390, 428, 516, 538], "highest_polar_longitudinal_frequency_cm-1": 647}, "structure": {"cell": {"a": 7.801, "b": 11.214, "c": 4.044, "beta": 108.67}, "sites": [["Ni", "2a", 0, 0, 0], ["S", "4i", 0.2446, 0, 0.4552], ["S", "8j", 0.1214, 0.3534, 0.6883], ["F", "4g", 0, 0.1592, 0]], "relaxed_in": "r²SCAN+rVV10", "starting_structure": "a calculated one from the Open Quantum Materials Database"}, "ground_state": {"method": "r²SCAN+rVV10", "program": "dft", "energy_above_hull_meV_per_atom": 211, "magnetic_order": "none"}, "notes_on_the_results": {"notes": ["The least direct gap is only 1.36 eV in r²SCAN+rVV10, whose gaps are usually too narrow, so the electronic permittivity and the figures that grow with it may be too large. In our tests r²SCAN's ε∞ was 7% above measurement in GaAs, but 29% in Cu₂O, whose band edge has d states.", "Of the 0.95 that the ions add to the mean permittivity, 0.30 comes from the vibration at 161 cm⁻¹ (kinetic energy 39% S, 37% Ni and 24% F), 0.18 from that at 189 cm⁻¹ (43% S, 39% F and 19% Ni) and 0.15 from that at 92 cm⁻¹ (40% S, 34% Ni and 27% F). The polar vibrations' mean frequency, weighted by what each adds and taken over inverse squares, is 158 cm⁻¹.", "The lowest optical vibration's kinetic energy is 65% F and 35% S, and the highest one's 60% F and 40% Ni.", "The structure's symmetry forbids piezoelectricity.", "The remaining notes are on the crystal's structure and ground state.", "The crystal's relaxation began in space group P-1 with 9 atoms in the primitive cell, and ended within 0.03 Å of the higher symmetry of space group C2/m."]}, "run_times": {"this_property": ["r²SCAN+rVV10 finite-difference Γ-point phonons with their ground state (9 atoms, 160 k-points): 97 s on 16 vCPUs (AMD EPYC).", "r²SCAN DFPT permittivity and Born charges with their ground state (9 atoms, 160 k-points, further k-points of its own for the field's response): 29 s on 16 vCPUs (AMD EPYC).", "Together these used 34 vCPU-minutes."]}}